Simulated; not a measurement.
{"formula": "SrWO4", "space_group": "I4_1/a", "property": "cell", "units": {"volume": "Å³ per atom", "a": "Å", "c": "Å"}, "notes": ["A calculated cell leaves out zero-point and thermal expansion, unless its method names them.", "The starting structure is a calculated one from the Materials Project, with 12 atoms in the primitive cell.", "The ground states with a U are in PBE+U (U = 6.2 eV on W).", "A method without structure_from relaxed the crystal itself. Its time sums all of its runs on this crystal, with any search of magnetic orders. A method with structure_from starts from that ground state, whose runs its time leaves out, and so does one with relaxed_again_from, which then relaxes the crystal by its own method. Runs on elements and free atoms, which many crystals share, are mostly left out too. Machines differ, so like runs' times can differ severalfold. K-points are counted before symmetry."], "calculated": {"learned potentials": [{"method": "PET-MAD (a learned potential that was trained on r²SCAN), at its own relaxed structure and not DFT's", "program": "UPET 0.3.1; MACE 0.3.16; ASE 3.30", "calculation": "a look by learned potentials", "values": {"volume": 14.63}, "vCPU_hours": 0.8, "longest_run": "The learned potentials MACE-MPA-0, PET-MAD, PET-OMat and PET-OMATPES, relaxation in each (32 atoms): 97 s on 4 vCPUs (AMD EPYC)", "time_is_shared_with": ["PET-OMATPES"]}, {"method": "PET-OMATPES (a learned potential that was trained on r²SCAN), at its own relaxed structure and not DFT's", "program": "UPET 0.3.1; MACE 0.3.16; ASE 3.30", "calculation": "a look by learned potentials", "values": {"volume": 14.74}, "vCPU_hours": 0.8, "longest_run": "The learned potentials MACE-MPA-0, PET-MAD, PET-OMat and PET-OMATPES, relaxation in each (32 atoms): 97 s on 4 vCPUs (AMD EPYC)", "time_is_shared_with": ["PET-MAD"]}], "the local density approximation": [{"method": "LDA", "program": "our DFT code", "values": {"volume": 13.74, "a": 5.338, "c": 11.576}, "vCPU_hours": 0.046, "longest_run": "Our DFT code, LDA single point (12 atoms, 245 k-points): 16 s on 4 vCPUs (Intel Xeon)"}], "GGAs": [{"method": "AM05", "program": "VASP 6.6.1", "values": {"volume": 14.71, "a": 5.434, "c": 11.96}}, {"method": "BLYP", "program": "our DFT code", "values": {"volume": 15.78, "a": 5.548, "c": 12.303}, "vCPU_hours": 0.052, "longest_run": "Our DFT code, BLYP single point with band energies (12 atoms, 4×4×4 k-mesh, bands at 49 k-points): 17 s on 4 vCPUs (Intel Xeon)"}, {"method": "PBE", "program": "VASP 6.6.1", "values": {"volume": 15.24, "a": 5.489, "c": 12.136}}, {"method": "PBE", "program": "our DFT code", "values": {"volume": 15.22, "a": 5.488, "c": 12.125}, "vCPU_hours": 0.052, "longest_run": "Our DFT code, PBE relaxation (12 atoms, 75 k-points, 6 steps): 16 s on 4 vCPUs (Intel Xeon)"}, {"method": "PBEsol", "program": "our DFT code", "values": {"volume": 14.41, "a": 5.404, "c": 11.84}, "vCPU_hours": 0.056, "longest_run": "Our DFT code, PBEsol relaxation (12 atoms, 75 k-points, 5 steps): 15 s on 4 vCPUs (Intel Xeon)"}, {"method": "PBEsol", "program": "VASP 6.6.1", "values": {"volume": 14.44, "a": 5.409, "c": 11.844}}, {"method": "revPBE", "program": "our DFT code", "values": {"volume": 15.85, "a": 5.55, "c": 12.351}, "vCPU_hours": 0.054, "longest_run": "Our DFT code, revPBE single point with band energies (12 atoms, 4×4×4 k-mesh, bands at 49 k-points): 18 s on 4 vCPUs (Intel Xeon)"}, {"method": "RPBE", "program": "our DFT code", "values": {"volume": 16.07, "a": 5.571, "c": 12.424}, "vCPU_hours": 0.047, "longest_run": "Our DFT code, RPBE single point (12 atoms, 75 k-points, spin-polarised): 15 s on 4 vCPUs (Intel Xeon)"}], "GGAs with dispersion forces": [{"method": "BEEF-vdW", "program": "VASP 6.6.1", "values": {"volume": 15.52, "a": 5.514, "c": 12.251}}, {"method": "optB86b-vdW", "program": "VASP 6.6.1", "values": {"volume": 14.66, "a": 5.427, "c": 11.947}}, {"method": "optB88-vdW", "program": "VASP 6.6.1", "values": {"volume": 14.78, "a": 5.441, "c": 11.985}}, {"method": "PBE+D3", "program": "our DFT code", "values": {"volume": 14.78, "a": 5.441, "c": 11.982}, "vCPU_hours": 0.058, "longest_run": "Our DFT code, PBE+D3 relaxation (12 atoms, 75 k-points, 6 steps): 16 s on 4 vCPUs (Intel Xeon)"}, {"method": "rev-vdW-DF2", "program": "VASP 6.6.1", "values": {"volume": 14.72, "a": 5.433, "c": 11.964}}, {"method": "revPBE+D3", "program": "our DFT code", "values": {"volume": 14.93, "a": 5.455, "c": 12.045}, "vCPU_hours": 0.049, "longest_run": "Our DFT code, revPBE+D3 relaxation (12 atoms, 75 k-points, 6 steps): 15 s on 4 vCPUs (Intel Xeon)"}, {"method": "rVV10", "program": "VASP 6.6.1", "values": {"volume": 14.96, "a": 5.465, "c": 12.017}}, {"method": "vdW-DF-cx", "program": "VASP 6.6.1", "values": {"volume": 14.54, "a": 5.417, "c": 11.896}}, {"method": "vdW-DF2", "program": "VASP 6.6.1", "values": {"volume": 15.72, "a": 5.539, "c": 12.3}}, {"method": "vdW-DF3-opt2", "program": "VASP 6.6.1", "values": {"volume": 14.6, "a": 5.421, "c": 11.92}}], "meta-GGAs": [{"method": "LAK", "program": "VASP 6.6.1", "values": {"volume": 14.93, "a": 5.457, "c": 12.033}}, {"method": "MS2", "program": "VASP 6.6.1", "values": {"volume": 14.64, "a": 5.425, "c": 11.939}}, {"method": "revTPSS", "program": "VASP 6.6.1", "values": {"volume": 14.76, "a": 5.446, "c": 11.946}}, {"method": "r²SCAN", "program": "our DFT code", "values": {"volume": 14.66, "a": 5.431, "c": 11.93}, "vCPU_hours": 0.042, "longest_run": "Our DFT code, r²SCAN single point with band energies (12 atoms, 75 k-points, bands at 49 k-points): 12 s on 4 vCPUs (AMD EPYC)"}, {"method": "r²SCAN", "program": "VASP 6.6.1", "values": {"volume": 14.68, "a": 5.433, "c": 11.935}}, {"method": "r²SCAN", "program": "ABINIT 10.8.3", "values": {"volume": 14.67, "a": 5.432, "c": 11.928}}, {"method": "r²SCAN+D3", "program": "our DFT code", "values": {"volume": 14.48, "a": 5.411, "c": 11.864}, "vCPU_hours": 0.066, "longest_run": "Our DFT code, r²SCAN+D3 single point (12 atoms, 245 k-points): 18 s on 4 vCPUs (Intel Xeon)"}, {"method": "r²SCAN+D4", "program": "our DFT code", "values": {"volume": 14.58, "a": 5.424, "c": 11.892}, "vCPU_hours": 0.079, "longest_run": "Our DFT code, r²SCAN+D4 relaxation (12 atoms, 75 k-points, 5 steps): 19 s on 4 vCPUs (Intel Xeon)"}, {"method": "r²SCAN+rVV10", "program": "our DFT code", "values": {"volume": 14.4, "a": 5.404, "c": 11.838}, "vCPU_hours": 0.093, "longest_run": "Our DFT code, r²SCAN+rVV10 single point (12 atoms, 75 k-points, spin-polarised): 18 s on 4 vCPUs (Intel Xeon)"}, {"method": "SCAN", "program": "VASP 6.6.1", "values": {"volume": 14.43, "a": 5.402, "c": 11.87}}], "functionals with a Hubbard U": [{"method": "PBE+U", "program": "our DFT code", "values": {"volume": 15.22, "a": 5.498, "c": 12.082}, "vCPU_hours": 0.062, "longest_run": "Our DFT code, PBE+U single point with band energies (12 atoms, 200 k-points, bands at 49 k-points): 24 s on 4 vCPUs (Intel Xeon)"}], "hybrid functionals": [{"method": "B3LYP", "program": "our DFT code", "values": {"volume": 15.28, "a": 5.498, "c": 12.133}, "vCPU_hours": 0.36, "longest_run": "Our DFT code, B3LYP single point with band energies (12 atoms, 32 k-points, bands at 1 k-point): 42 s on 16 vCPUs (Intel Xeon)"}, {"method": "HSE06", "program": "our DFT code", "values": {"volume": 14.81, "a": 5.448, "c": 11.979}, "vCPU_hours": 0.19, "longest_run": "Our DFT code, HSE06 relaxation (12 atoms, 16 k-points, 5 steps): 14 s on 16 vCPUs (Intel Xeon)"}, {"method": "HSE06", "program": "VASP 6.6.1", "values": {"volume": 14.84, "a": 5.448, "c": 12}}, {"method": "HSE06+D3", "program": "our DFT code", "values": {"volume": 14.29, "a": 5.391, "c": 11.802}, "vCPU_hours": 0.24, "longest_run": "Our DFT code, r²SCAN+rVV10 single point (12 atoms, 245 k-points): 19 s on 4 vCPUs (Intel Xeon)"}, {"method": "HSEsol", "program": "our DFT code", "values": {"volume": 14.24, "a": 5.387, "c": 11.773}, "vCPU_hours": 0.53, "longest_run": "Our DFT code, HSEsol relaxation (12 atoms, 16 k-points, 6 steps): 69 s on 16 vCPUs (Intel Xeon)"}, {"method": "PBE0", "program": "our DFT code", "values": {"volume": 14.78, "a": 5.445, "c": 11.965}, "vCPU_hours": 0.27, "longest_run": "Our DFT code, PBE0 single point with band energies (12 atoms, 32 k-points, bands at 1 k-point): 31 s on 16 vCPUs (Intel Xeon)"}, {"method": "r²SCAN0", "program": "our DFT code", "values": {"volume": 14.48, "a": 5.411, "c": 11.87}, "vCPU_hours": 0.27, "longest_run": "Our DFT code, r²SCAN0 relaxation (12 atoms, 16 k-points, 5 steps): 29 s on 16 vCPUs (Intel Xeon)"}, {"method": "r²SCANh", "program": "our DFT code", "values": {"volume": 14.59, "a": 5.423, "c": 11.91}, "vCPU_hours": 0.23, "longest_run": "Our DFT code, r²SCANh relaxation (12 atoms, 16 k-points, 4 steps): 23 s on 16 vCPUs (AMD EPYC)"}]}, "without_a_value": [{"methods": ["r²SCAN-L in VASP"], "why": "Our set-up doesn't run it."}, {"methods": ["OFR2 in VASP"], "why": "Our set-up doesn't run it."}]}